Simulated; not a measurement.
{"formula": "Ca2Pd4Ge3Si", "space_group": "P-4m2", "property": "relaxed structure and formation energy", "method": {"name": "r²SCAN", "program": "dft", "known_error": "On alloys and other crystals with few anions or none in our tests, it missed measured formation enthalpies by 0.05 eV per atom and volumes by 1.5% on average. Its competing phases and elements may have used any of our builds. Put on one zero, their energies agreed within 0.13 meV per atom in nine of ten, but about one magnetic run in fifty ended in another state."}, "notes": ["A learned potential took the relaxation's first steps, and DFT finished it. No distortion of lower symmetry was looked for, except any that an order of spins or orbitals brings, so the crystal may be unstable against one.", "The hull is built from a list of measured and predicted phases of these elements, in the same method. Most of those were relaxed by a learned potential and then loosely by DFT, which in a few left the potential's cell as it was.", "In our tests the cohesive energies of 22 transition metals missed by 0.4 eV per atom on average, and a compound carries its elements' errors in proportion.", "The states at the Fermi level are averaged over about 0.1 eV.", "A label such as Pd1 counts that element's sites, in the structure's order.", "Our list of phases has no other structure of this formula, so none was compared."], "values": {"formation_energy_eV_per_atom": -0.705, "energy_above_hull_meV_per_atom": 46, "cohesive_energy_eV_per_atom": 4.39, "band_gap_eV": 0.0, "states_at_fermi_level_per_eV_per_atom": 0.44, "unenhanced_sommerfeld_coefficient_mJ_per_K2_per_mol_of_atoms": 1.03, "density_g_per_cm3": 6.78, "volume_Å3_per_atom": 18.43, "magnetic_order": "none", "dimensions_of_bonding": 3, "is_polar": false, "nearest_neighbours_Å": {"Pd–Ge": 2.48, "Pd–Si": 2.48, "Ca–Pd": 3.24}, "neighbours": {"Ca": "8 Pd (4 at 3.24 and 4 at 3.36 Å), 6 Ge (4 at 3.25 and 2 at 3.29 Å) and 2 Si at 3.29 Å", "Pd1 and Pd2": "4 Ge at 2.51 Å, 4 Pd at 3.00 Å and 4 Ca at 3.36 Å", "Pd3": "3 Ge (2 at 2.48 and 1 at 2.50 Å), 2 Si at 2.48 Å and 4 Ca at 3.24 Å", "Ge1": "4 Pd at 2.48 Å, 4 Si at 3.00 Å and 4 Ca at 3.29 Å", "Ge2": "5 Pd (1 at 2.50 and 4 at 2.51 Å) and 4 Ca at 3.25 Å", "Si": "4 Pd at 2.48 Å, 4 Ge at 3.00 Å and 4 Ca at 3.29 Å"}, "lowest_mixture_of_other_formulas": [{"formula": "CaPd2Ge2", "space_group": "I4/mmm", "share_of_atoms": 0.5, "formation_energy_eV_per_atom": -0.729, "structure_is_from": "the Materials Project"}, {"formula": "CaPd2GeSi", "space_group": "I4mm", "share_of_atoms": 0.5, "formation_energy_eV_per_atom": -0.774, "structure_is_by_analogy": true}], "energy_above_that_mixture_meV_per_atom": 46}, "structure": {"cell": {"a": 4.239, "c": 10.254}, "sites": [["Ca", "2g", 0, 0.5, 0.2548], ["Pd", "1a", 0, 0, 0], ["Pd", "1b", 0.5, 0.5, 0], ["Pd", "2g", 0, 0.5, 0.6255], ["Ge", "1c", 0.5, 0.5, 0.5], ["Ge", "2g", 0, 0.5, 0.8689], ["Si", "1d", 0, 0, 0.5]], "relaxed_in": "r²SCAN", "before_relaxation": {"source": "a calculated one from the Alexandria database", "space_group": "P-4m2", "cell": {"a": 4.244, "c": 10.458}, "sites": [["Ca", "2g", 0, 0.5, 0.2551], ["Pd", "1a", 0, 0, 0], ["Pd", "1b", 0.5, 0.5, 0], ["Pd", "2g", 0, 0.5, 0.6274], ["Ge", "1c", 0.5, 0.5, 0.5], ["Ge", "2g", 0, 0.5, 0.8674], ["Si", "1d", 0, 0, 0.5]]}}, "notes_on_the_results": {"notes": ["The formation energy is relative to fcc Ca, fcc Pd (ferromagnetic in r²SCAN, unlike the real metal; the moments lower that metal by about 10 meV per Pd atom), diamond Ge and diamond Si.", "No lower state came from starting with parallel or opposed spins."]}, "run_times": {"relaxation_and_ground_state": ["The learned potential PET-MAD, first guess at the structure, which DFT may not use (10 atoms): 10 s on 4 vCPUs (AMD EPYC).", "r²SCAN single point, 9 runs (10 atoms): from 11 s (196 k-points, light settings) to 25 s (486 k-points) on 4 vCPUs (AMD EPYC), summing to 2.6 min.", "r²SCAN single point, 3 runs (20 atoms, spin-polarised, light settings): from 19 s (98 k-points) to 32 s (128 k-points) on 16 vCPUs (AMD EPYC), summing to 81 s.", "r²SCAN relaxation (10 atoms, 196 k-points, 6 steps): 29 s on 4 vCPUs (AMD EPYC).", "r²SCAN single point with band energies (10 atoms, 256 k-points, bands at 126 k-points): 14 s on 16 vCPUs (AMD EPYC).", "Together these used 38 vCPU-minutes."]}}